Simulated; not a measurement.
{"formula": "Sr8Pd3In4N5", "space_group": "Immm", "property": "relaxed structure and formation energy", "method": {"name": "r²SCAN", "program": "dft", "known_error": "On compounds other than oxides and halides in our tests, it missed measured formation enthalpies by 0.06 eV per atom and volumes by 1.6% on average. Its competing phases and elements may have used any of our builds. Put on one zero, their energies agreed within 0.13 meV per atom in nine of ten, but about one magnetic run in fifty ended in another state."}, "notes": ["A learned potential took the relaxation's first steps, and DFT finished it. No distortion of lower symmetry was looked for, except any that an order of spins or orbitals brings, so the crystal may be unstable against one.", "The hull is built from a list of measured and predicted phases of these elements, in the same method. Most of those were relaxed by a learned potential and then loosely by DFT, which in a few left the potential's cell as it was.", "In our tests the cohesive energies of 22 transition metals missed by 0.4 eV per atom on average, and a compound carries its elements' errors in proportion.", "The states at the Fermi level are averaged over about 0.1 eV.", "A label such as Sr1 counts that element's sites, in the structure's order.", "Our list of phases has no other structure of this formula, so none was compared."], "caution": "Some of these results are doubtful; see the notes after them.", "values": {"formation_energy_eV_per_atom": -0.63, "energy_above_hull_meV_per_atom": 65, "cohesive_energy_eV_per_atom": 3.64, "band_gap_eV": 0.0, "states_at_fermi_level_per_eV_per_atom": 0.43, "unenhanced_sommerfeld_coefficient_mJ_per_K2_per_mol_of_atoms": 1.02, "density_g_per_cm3": 5.51, "volume_Å3_per_atom": 23.36, "magnetic_order": "ferromagnetic", "kind_of_order_is_decided_in_this_method": false, "net_moment_μB_per_formula_unit": 0.71, "dimensions_of_bonding": 3, "is_polar": false, "nearest_neighbours_Å": {"Pd–N": 1.92, "Sr–N": 2.47, "In–In": 3.07}, "neighbours": {"Sr1": "3 N (2 at 2.60 and 1 at 2.73 Å), 4 Pd (2 at 3.20 and 2 at 3.34 Å), 7 Sr (1 at 3.52, 3 at 3.84 and 3 at 3.90 Å) and 2 In at 3.82 Å", "Sr2": "3 N (1 at 2.47 and 2 at 2.62 Å), 2 Pd at 3.22 Å, 4 Sr (1 at 3.52, 2 at 3.53 and 1 at 3.66 Å) and 2 In at 3.65 Å", "Pd1 and Pd2": "2 N at 1.92 to 2.07 Å (177 to 180° apart) and 8 Sr at 3.20 to 3.34 Å", "In1": "7 In (4 at 3.07, 1 at 3.48 and 2 at 3.84 Å) and 4 Sr at 3.82 Å", "In2": "5 In (4 at 3.07 and 1 at 3.31 Å) and 4 Sr at 3.65 Å", "N1": "2 Pd at 1.92 Å (180° apart) and 4 Sr at 2.73 Å [NPd₂Sr₄ octahedron]", "N2": "1 Pd at 2.07 Å and 5 Sr (1 at 2.47, 2 at 2.60 and 2 at 2.62 Å) [NPdSr₅ octahedron, angles 85 to 101°]"}, "shortest_distances_of_other_pairs_Å": {"Pd–Pd": 3.64}, "lowest_mixture_of_other_formulas": [{"formula": "SrPdIn", "space_group": "Pnma", "share_of_atoms": 0.45, "formation_energy_eV_per_atom": -0.72, "structure_is_from": "the Materials Project"}, {"formula": "Sr5In2N4", "space_group": "Cmce", "share_of_atoms": 0.275, "formation_energy_eV_per_atom": -0.677, "structure_is_by_analogy": true}, {"formula": "SrN", "space_group": "C2/m", "share_of_atoms": 0.2, "formation_energy_eV_per_atom": -0.679, "structure_is_from": "the Materials Project"}, {"formula": "SrN2", "space_group": "I4/mmm", "share_of_atoms": 0.075, "formation_energy_eV_per_atom": -0.654, "structure_is_from": "the Materials Project"}], "energy_above_that_mixture_meV_per_atom": 65}, "structure": {"cell": {"a": 3.837, "b": 12.646, "c": 19.259}, "sites": [["Sr", "8l", 0, 0.3483, 0.3988], ["Sr", "8l", 0, 0.3551, 0.2161], ["Pd", "2a", 0, 0, 0], ["Pd", "4i", 0, 0, 0.1892], ["In", "4g", 0, 0.3626, 0], ["In", "4i", 0, 0, 0.414], ["N", "2b", 0, 0.5, 0.5], ["N", "8l", 0, 0.1635, 0.1919]], "relaxed_in": "r²SCAN", "before_relaxation": {"source": "a calculated one from the Open Quantum Materials Database", "space_group": "Immm", "cell": {"a": 3.86, "b": 12.717, "c": 19.197}, "sites": [["Sr", "8l", 0, 0.3489, 0.3983], ["Sr", "8l", 0, 0.3544, 0.2151], ["Pd", "2a", 0, 0, 0], ["Pd", "4i", 0, 0, 0.1903], ["In", "4g", 0, 0.361, 0], ["In", "4i", 0, 0, 0.4126], ["N", "2b", 0, 0.5, 0.5], ["N", "8l", 0, 0.1634, 0.1928]]}}, "notes_on_the_results": {"notes": ["Through its 3 N, Sr1 shares an edge with 1 Sr, and corners with 9 Sr (Sr–N–Sr 89 to 180°). Through its 3 N, Sr2 shares edges with 3 Sr, and corners with 6 Sr (Sr–N–Sr 94 to 171°). That count leaves out Pd and In.", "The formation energy is relative to fcc Sr (ferromagnetic in r²SCAN, unlike the real metal; the moments lower that metal by about 8 meV per Sr atom), fcc Pd (ferromagnetic in r²SCAN, unlike the real metal; the moments lower that metal by about 10 meV per Pd atom), tetragonal In and N₂ molecules.", "The magnetic order is undecided, since a rougher run with opposed spins, which are slight within the atomic spheres, ended near or below parallel spins and wasn't followed up. DFT often gives a metal weak moments that the real one lacks, so this one's may not be real."]}, "run_times": {"relaxation_and_ground_state": ["The learned potential PET-MAD, first guess at the structure, which DFT may not use (20 atoms): 12 s on 4 vCPUs (Intel Xeon).", "r²SCAN single point, 2 runs (20 atoms): 28 s (81 k-points, light settings) and 51 s (24 k-points, spin-polarised) on 4 vCPUs (Intel Xeon).", "r²SCAN single point, 11 runs: from 16 s (20 atoms, 80 k-points, spin-polarised, light settings) to 58 s (20 atoms, 216 k-points, spin-polarised) on 16 vCPUs (Intel Xeon), summing to 6.0 min.", "r²SCAN relaxation, 2 runs (20 atoms, 80 k-points, 5 steps): 13 s and 65 s (spin-polarised) on 16 vCPUs.", "r²SCAN single point with band energies (20 atoms, 216 k-points, bands at 99 k-points, spin-polarised): 82 s on 16 vCPUs (Intel Xeon).", "Together these used 2.4 vCPU-hours."]}}